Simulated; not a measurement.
{"material": "amorphous SiO₂/largely crystalline HfO₂ with an oxide layer of 50% Ga and 50% Sr", "family": "dipole layers between amorphous silica and largely crystalline hafnia", "design": {"dopant": "Sr", "codopant": "Ga", "share": 50}, "added_cations_1e14_per_cm2": {"Ga": 3.63, "Sr": 3.63}, "method": "Learned potentials made this structure. NEP89 quenched the two films, and PET-MAD relaxed them, and then, with every mass set to 25 u, melted the middle of the stack at 5000 K, held it at 3200 K for 4.5 ps, cooled it to 1400 K in 9 ps and then to 100 K, and relaxed it. r²SCAN at 500 eV (PAW, Γ point, dipole correction) then relaxed it for up to 12 steps, towards 0.12 eV/Å. Atoms tagged 0 stayed where the potentials put them, and those tagged 2 moved as one body. The undoped stacks' and crystalline oxides' values were calculated beforehand in the DFT code, with the same PAW files. A threshold shift is the vacuum step of a blank, which is the same stack with a layer of HfO₂, less this stack's.", "check_against_measurements": "This method missed its check: for six elements, differences between mean shifts were 0.32 V off, where 0.25 was allowed and predicting no change gives 0.44. That supports a large change's direction, and not its size. The other quantities are unchecked. No measured shift was compared for Ga. Measured with Sr alone, in other stacks: the most negative of five caps of unknown dose (Kirsch et al., Applied Physics Letters, 2008), whose shifts were 0.25 to 0.6 V in size (Sivasubramani et al., VLSI Symposium 2007).", "limits": "There is no silicon channel, gate metal or fixed charge, and the layer was put at the interface by hand. The potentials have no explicit long-range electrostatics. PET-MAD's energies favour large dipoles more than r²SCAN's do, so it probably exaggerates differences between layers. The slab's free faces can set its gap. The melt's height is fixed by an assumed volume for each oxide, which the added thickness mostly repeats.", "note": "This is one small glass. Its step scatters from glass to glass by 0.6 to 1.2 V, depending on the layer, so only the mean of many is a prediction. A state's shares are as the DFT code divides it among the atoms, and another division would give other shares.", "zero_of_the_shifts": "The blank only adds HfO₂ to HfO₂, which should shift nothing, yet its vacuum step lies 0.26 ± 0.05 V from that of the stack with no layer, for an unknown cause. So the zero of these shifts is unsure by about that much, and those from the blank were mostly more negative than the measured ones.", "threshold_shift_of_all_cells_V": {"mean": -0.615, "standard_error": 0.08, "cells": 128, "mean_from_the_stack_with_no_layer": -0.35}, "r2SCAN": {"vacuum_step_hafnia_less_silica_eV": -2.406, "slab_gap_eV": 3.203, "highest_filled_state_shares": {"O": 0.93, "Si": 0.04, "Hf": 0.0, "Ga": 0.0, "Sr": 0.03}, "lowest_empty_state_shares": {"O": 0.4, "Si": 0.0, "Hf": 0.6, "Ga": 0.0, "Sr": 0.0}, "threshold_shift_V": 1.638, "largest_force_left_eV_per_angstrom": 0.1, "dopants": {"Ga": {"effective_coordination_number": 4.09, "oxygen_bond_angstrom": 1.858, "share_of_its_oxygens_on_Si": 0.31, "share_of_its_oxygens_on_Hf": 0.54}, "Sr": {"effective_coordination_number": 5.84, "oxygen_bond_angstrom": 2.552, "share_of_its_oxygens_on_Si": 0.7, "share_of_its_oxygens_on_Hf": 0.3}}, "Si_O_Si_bridges": 44, "oxygens_on_one_Si": 9, "O_O_bonds": 0}, "structure_from_the_learned_potentials": {"cell_angstrom": [10.5, 10.5, 29.0], "elements": "O Si Si O O Si Si O O Si O O O O O O Si Si O O O O O Si O O O O O Si O O Si Si Si O O O O O Si O Si O O Si O Si O O O O O O Si Si Si O Si O Si O O O O O Si Si Si O O O O O Hf O O O O O Hf O Hf O Hf O O O O Hf O O O O O Hf O Hf Hf O Hf O O Hf Hf O O O O Hf O O Hf O O Hf Hf O Hf Hf O Hf Hf O O O Hf O O O O Hf O Hf O O Hf Hf O O O O O O O O O O O O Ga O Sr O Ga Ga O Sr O Sr Sr Ga", "tags": "100010010110110111110011000011111010011100101100100110011100101100100111222212212121221211222221122221211212112212211212111111212112211222111111111111111111111111", "positions_angstrom": [[0.589, 2.186, 10.73], [0.858, 0.258, 6.652], [0.683, 7.931, 6.304], [0.767, 7.976, 7.934], [6.148, 10.316, 18.086], [5.648, 7.048, 6.559], [1.409, 3.101, 6.717], [2.183, 8.617, 12.663], [6.904, 7.275, 5.506], [3.426, 2.094, 12.24], [0.76, 0.282, 12.371], [8.52, 2.298, 8.18], [4.84, 2.5, 12.859], [6.562, 9.849, 11.925], [2.857, 6.079, 8.024], [3.32, 0.397, 12.28], [2.062, 7.073, 12.19], [7.42, 0.714, 11.519], [7.65, 7.765, 10.713], [1.898, 9.56, 10.262], [10.346, 3.455, 6.459], [1.143, 9.414, 5.77], [7.261, 1.479, 12.878], [9.803, 6.58, 12.795], [4.306, 6.373, 5.903], [8.108, 4.556, 6.958], [7.948, 8.412, 7.591], [8.141, 2.042, 5.706], [9.336, 8.024, 13.294], [7.813, 2.667, 9.621], [9.726, 6.409, 11.186], [2.073, 7.012, 10.545], [4.73, 6.214, 11.664], [8.178, 8.204, 5.97], [6.345, 8.64, 10.889], [1.36, 10.481, 8.175], [1.685, 6.778, 5.776], [3.123, 2.465, 10.656], [6.124, 9.424, 9.506], [0.908, 6.359, 13.039], [8.206, 0.493, 6.26], [6.148, 6.028, 7.707], [8.84, 1.373, 14.774], [6.993, 0.261, 7.355], [3.396, 6.279, 12.658], [2.042, 9.981, 11.801], [1.627, 2.932, 8.304], [8.802, 3.104, 6.783], [9.972, 8.626, 9.755], [5.395, 8.51, 7.288], [6.852, 3.969, 9.209], [8.751, 2.989, 10.882], [4.225, 5.588, 10.238], [9.749, 0.4, 6.774], [2.838, 5.842, 6.43], [1.75, 2.985, 9.938], [9.03, 7.284, 10.026], [5.723, 5.415, 12.558], [6.639, 9.308, 8.023], [1.596, 1.596, 6.084], [10.111, 1.431, 11.817], [2.412, 4.269, 6.144], [5.09, 7.777, 11.365], [6.848, 1.449, 10.163], [9.667, 7.594, 5.781], [8.064, 9.692, 5.265], [2.724, 5.801, 9.638], [0.899, 9.18, 9.025], [7.376, 5.182, 8.275], [8.534, 6.156, 8.939], [9.77, 1.874, 13.43], [1.747, 4.6, 10.092], [4.633, 6.691, 21.923], [4.303, 8.44, 23.734], [3.154, 10.191, 23.308], [7.112, 4.941, 23.688], [5.985, 4.963, 20.082], [9.556, 8.444, 23.731], [7.154, 10.194, 21.729], [3.61, 10.133, 18.251], [0.49, 1.441, 22.202], [8.76, 3.099, 18.007], [5.747, 4.94, 22.21], [6.171, 6.651, 17.981], [3.157, 3.19, 23.306], [1.859, 4.946, 23.684], [8.515, 5.101, 19.51], [7.16, 6.685, 21.727], [3.628, 3.218, 18.117], [7.487, 10.192, 19.55], [4.63, 3.191, 21.915], [4.629, 10.194, 21.924], [9.882, 6.694, 21.919], [1.858, 1.441, 23.674], [9.555, 4.946, 23.735], [2.069, 10.384, 19.604], [8.594, 8.21, 19.384], [8.41, 6.691, 23.311], [5.745, 1.443, 22.213], [9.553, 1.437, 23.73], [8.409, 3.192, 23.317], [0.907, 10.32, 17.965], [1.905, 3.195, 21.722], [2.159, 3.198, 19.582], [4.63, 5.013, 18.385], [7.16, 3.191, 21.73], [10.011, 8.46, 16.156], [9.881, 3.195, 21.926], [0.733, 1.439, 19.999], [9.952, 1.458, 18.16], [9.875, 10.191, 21.913], [7.114, 8.441, 23.68], [10.048, 4.75, 18.168], [1.905, 10.188, 21.721], [1.909, 6.69, 21.722], [7.458, 3.201, 19.604], [7.291, 6.702, 19.664], [4.299, 1.445, 23.734], [4.932, 8.6, 18.068], [3.157, 6.69, 23.309], [0.852, 3.153, 18.011], [4.762, 1.469, 18.321], [1.908, 6.608, 19.636], [0.493, 6.673, 18.215], [0.717, 4.858, 20.07], [6.58, 4.823, 15.388], [0.496, 4.945, 22.207], [5.089, 1.821, 16.216], [1.862, 8.443, 23.678], [6.146, 3.402, 18.038], [1.068, 8.53, 19.99], [8.408, 10.19, 23.31], [7.111, 1.445, 23.689], [10.181, 8.642, 18.037], [6.025, 8.461, 20.022], [4.302, 4.937, 23.729], [0.494, 8.444, 22.203], [5.743, 8.442, 22.21], [7.752, 2.502, 15.144], [8.551, 1.446, 19.829], [3.561, 7.225, 18.698], [8.854, 10.246, 18.036], [7.465, 7.279, 15.33], [3.295, 1.494, 19.866], [8.176, 10.369, 14.742], [4.345, 5.475, 16.453], [6.017, 1.55, 19.994], [3.183, 4.977, 19.8], [5.036, 8.334, 16.14], [9.957, 1.388, 15.996], [6.432, 3.117, 16.204], [8.991, 5.385, 13.526], [7.342, 3.774, 12.681], [9.483, 5.283, 16.432], [8.288, 5.61, 15.189], [8.731, 8.627, 14.894], [2.351, 2.694, 13.305], [1.41, 1.07, 14.691], [9.0, 0.388, 11.238], [5.692, 0.356, 14.215], [3.955, 4.389, 14.234], [5.805, 6.635, 16.033]]}, "structure_after_r2SCAN": {"cell_angstrom": [10.5, 10.5, 29.0], "elements": "O Si Si O O Si Si O O Si O O O O O O Si Si O O O O O Si O O O O O Si O O Si Si Si O O O O O Si O Si O O Si O Si O O O O O O Si Si Si O Si O Si O O O O O Si Si Si O O O O O Hf O O O O O Hf O Hf O Hf O O O O Hf O O O O O Hf O Hf Hf O Hf O O Hf Hf O O O O Hf O O Hf O O Hf Hf O Hf Hf O Hf Hf O O O Hf O O O O Hf O Hf O O Hf Hf O O O O O O O O O O O O Ga O Sr O Ga Ga O Sr O Sr Sr Ga", "tags": "100010010110110111110011000011111010011100101100100110011100101100100111222212212121221211222221122221211212112212211212111111212112211222111111111111111111111111", "positions_angstrom": [[0.728, 2.238, 10.699], [0.858, 0.258, 6.652], [0.683, 7.931, 6.304], [0.767, 7.976, 7.934], [6.223, 11.1, 17.716], [5.648, 7.048, 6.559], [1.409, 3.101, 6.717], [2.356, 8.625, 12.652], [6.904, 7.275, 5.506], [3.633, 2.042, 12.149], [1.003, 0.277, 12.359], [8.52, 2.298, 8.18], [5.07, 2.541, 12.648], [6.793, 9.984, 11.966], [2.857, 6.079, 8.024], [3.586, 0.345, 12.082], [2.147, 7.092, 12.184], [7.669, 0.817, 11.545], [7.669, 7.785, 10.756], [1.938, 9.516, 10.238], [10.346, 3.455, 6.459], [1.143, 9.414, 5.77], [7.633, 1.656, 12.904], [9.9, 6.769, 12.691], [4.306, 6.373, 5.903], [8.108, 4.556, 6.958], [7.948, 8.412, 7.591], [8.141, 2.042, 5.706], [9.527, 8.258, 13.161], [7.887, 2.737, 9.6], [9.856, 6.542, 11.095], [2.121, 7.03, 10.546], [4.816, 6.378, 11.682], [8.178, 8.204, 5.97], [6.432, 8.765, 10.954], [1.36, 10.481, 8.175], [1.685, 6.778, 5.776], [3.257, 2.445, 10.589], [6.185, 9.465, 9.531], [0.961, 6.432, 13.029], [8.206, 0.493, 6.26], [6.148, 6.028, 7.707], [8.8, 1.782, 14.401], [6.993, 0.261, 7.355], [3.462, 6.273, 12.639], [2.26, 9.956, 11.745], [1.627, 2.932, 8.304], [8.802, 3.104, 6.783], [9.923, 8.725, 9.695], [5.395, 8.51, 7.288], [6.852, 3.969, 9.209], [8.876, 3.204, 10.732], [4.367, 5.803, 10.214], [9.749, 0.4, 6.774], [2.838, 5.842, 6.43], [1.894, 3.01, 9.903], [9.029, 7.351, 9.976], [5.832, 5.605, 12.57], [6.639, 9.308, 8.023], [1.596, 1.596, 6.084], [10.418, 1.406, 11.798], [2.412, 4.269, 6.144], [5.153, 7.973, 11.507], [6.991, 1.518, 10.249], [9.667, 7.594, 5.781], [8.064, 9.692, 5.265], [2.836, 5.862, 9.64], [0.899, 9.18, 9.025], [7.376, 5.182, 8.275], [8.506, 6.178, 8.951], [10.04, 2.019, 13.28], [1.955, 4.606, 10.122], [4.693, 7.519, 21.546], [4.363, 9.268, 23.356], [3.214, 11.019, 22.93], [7.172, 5.769, 23.31], [6.008, 5.776, 19.712], [9.616, 9.272, 23.354], [7.214, 11.022, 21.351], [3.672, 10.953, 17.883], [0.551, 2.269, 21.824], [8.709, 3.914, 17.532], [5.807, 5.768, 21.832], [6.154, 7.447, 17.614], [3.217, 4.018, 22.928], [1.92, 5.774, 23.306], [8.544, 5.87, 19.178], [7.22, 7.513, 21.349], [3.606, 3.964, 17.67], [7.535, 10.988, 19.195], [4.69, 4.019, 21.537], [4.689, 11.022, 21.546], [9.942, 7.522, 21.541], [1.918, 2.269, 23.296], [9.615, 5.774, 23.357], [2.117, 11.204, 19.222], [8.643, 8.923, 18.982], [8.47, 7.519, 22.934], [5.805, 2.271, 21.835], [9.613, 2.265, 23.352], [8.469, 4.02, 22.939], [0.998, 11.123, 17.549], [1.965, 4.023, 21.344], [2.162, 4.001, 19.175], [4.688, 5.716, 17.96], [7.221, 4.02, 21.352], [10.263, 9.27, 15.792], [9.941, 4.023, 21.548], [0.788, 2.242, 19.622], [9.961, 2.267, 17.716], [9.935, 11.019, 21.536], [7.174, 9.269, 23.302], [10.049, 5.59, 17.814], [1.965, 11.016, 21.343], [1.969, 7.518, 21.344], [7.505, 4.001, 19.256], [7.307, 7.486, 19.28], [4.36, 2.274, 23.356], [4.984, 9.395, 17.717], [3.217, 7.518, 22.932], [0.82, 3.977, 17.638], [4.807, 2.248, 17.987], [1.964, 7.426, 19.269], [0.568, 7.457, 17.862], [0.758, 5.662, 19.705], [6.574, 5.398, 15.34], [0.556, 5.773, 21.829], [5.242, 2.528, 15.931], [1.922, 9.271, 23.301], [6.126, 4.107, 17.775], [1.069, 9.364, 19.612], [8.468, 11.018, 22.932], [7.171, 2.273, 23.311], [10.265, 9.42, 17.707], [6.084, 9.269, 19.653], [4.362, 5.765, 23.351], [0.555, 9.273, 21.826], [5.803, 9.27, 21.832], [7.872, 3.081, 14.791], [8.586, 2.28, 19.421], [3.555, 8.188, 18.407], [8.95, 10.99, 17.772], [7.381, 7.877, 14.889], [3.331, 2.321, 19.506], [8.209, 10.767, 14.756], [4.286, 6.279, 16.103], [6.063, 2.308, 19.665], [3.218, 5.783, 19.326], [5.037, 9.125, 15.773], [9.902, 1.974, 15.727], [6.724, 3.684, 16.015], [8.963, 5.649, 13.383], [7.431, 4.0, 12.391], [9.365, 6.355, 16.215], [8.175, 6.162, 14.911], [8.85, 9.059, 14.643], [2.621, 2.49, 13.341], [1.344, 0.936, 14.785], [9.222, 0.477, 11.218], [5.75, 0.632, 14.21], [4.082, 4.373, 14.224], [5.736, 7.366, 15.65]]}, "run_times": ["melt and quench of 2 cells with the learned potential PET-MAD, 64 runs (162 atoms): 2,303 to 5,479 s each on 4 vCPUs (AMD EPYC, Intel Xeon).", "r²SCAN relaxation, 128 runs (162 atoms): 106 to 926 s each on 16 vCPUs (AMD EPYC, Intel Xeon).", "HSE06 single point, 4 runs (162 atoms): 407 to 569 s each on 16 vCPUs (AMD EPYC)."]}